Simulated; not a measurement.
{"formula": "Sr2InRuO6", "space_group": "P2_1/c", "property": "phonon spectrum", "method": {"name": "harmonic phonons by finite displacements in r²SCAN", "program": "The DFT code for the forces and phonopy 4.13 for the interpolation, with our own scripts for the force constants and sums", "known_error": "In our tests of r²SCAN on magnetic insulators, mostly with a U, the highest optical frequency at Γ, without any longitudinal shift, was typically 1% from the measured one and at worst 35% (17 crystals), and the entropy, which lacks the spins' part, up to 22% too low (4)."}, "notes": ["The force constants are from frozen waves at 8 distinct wavevectors, on a superlattice that is at least 11 Å across.", "Its magnetic state has less symmetry than its space group, as has any distortion that comes with it, which can split modes, and where it makes two kinds of one named point, the softer is listed.", "The LO–TO splitting is from Born charges and ε∞ found by perturbation theory with PBEsol+U, on the crystal as relaxed in PBEsol+U, with a U of 3.5 eV on Ru, so the longitudinal modes and the highest frequency are less sure than the rest.", "The sums over the modes are given whether or not the crystal survives to each temperature, and leave out anharmonicity, thermal expansion and the spins' part.", "An instability between the calculated wavevectors could be missed, as could a weak one to a uniform strain.", "The Debye temperature is that of a Debye spectrum with the same mean frequency, and can lie far from the usual one, which rests on the sound waves.", "The dispersion's lines are in the reciprocal axes of the conventional cell, and run from Γ up to the wave that doubles the primitive cell. A point with * is interpolated, which is least sure for the lowest branches, and can make a real mode imaginary. At ζ = 0 the longitudinal modes have their shift for that direction. The moments make some equivalent directions unlike. Each line is only one of those, and its indices don't say which.", "Wavevectors q are in the reciprocal axes of the conventional cell.", "The remaining notes are on the crystal's structure and ground state.", "r²SCAN can choose the wrong magnetic order, or give one to a crystal that really has none."], "caution": "The crystal's structure or ground state is in some doubt; see the notes after the results.", "structure": {"cell": {"a": 5.689, "b": 5.7, "c": 9.83, "beta": 125.15}, "sites": [["Sr", "4e", 0.2563, 0.0308, 0.7503], ["In", "2a", 0, 0, 0], ["Ru", "2d", 0.5, 0, 0.5], ["O", "4e", 0.1938, 0.0133, 0.262], ["O", "4e", 0.2639, 0.7054, 0.0352], ["O", "4e", 0.3333, 0.2274, 0.0365]], "relaxed_in": "r²SCAN", "starting_structure": "a calculated one from the Alexandria database"}, "values": {"has_imaginary_modes": false, "highest_frequency_cm-1": 753, "optical_frequencies_at_gamma_cm-1": [93, 95, 106, 111, 114, 118, 122, 128, 135, 138, 139, 141, 144, 151, 152, 155, 162, 174, 202, 210, 213, 215, 222, 226, 227, 249, 261, 272, 276, 277, 284, 314, 323, 339, 341, 348, 351, 364, 373, 375, 393, 394, 400, 426, 430, 528, 529, 536, 557, 561, 572, 573, 579, 583, 688, 725, 753], "frequencies_at_zone_boundary_cm-1": {"q = (0, 0, 1/2)": [64, 64, 66, 66, 113, 113, 116, 116, 117, 117, 128, 128, 132, 132, 149, 149, 164, 164, 172, 172, 175, 176, 212, 212, 220, 220, 228, 228, 253, 253, 274, 274, 282, 282, 322, 322, 338, 339, 357, 357, 370, 370, 396, 396, 412, 412, 419, 419, 530, 531, 550, 550, 560, 560, 580, 580, 705, 705, 745, 745], "q = (1/2, 0, 0)": [68, 80, 82, 88, 95, 99, 102, 109, 111, 117, 118, 123, 154, 154, 159, 162, 166, 180, 183, 188, 194, 194, 200, 206, 209, 211, 217, 220, 246, 248, 272, 276, 294, 298, 324, 333, 338, 340, 341, 355, 365, 368, 376, 379, 430, 433, 434, 436, 476, 479, 486, 486, 581, 586, 591, 598, 735, 737, 737, 739], "q = (0, 1/2, 1/2)": [73, 74, 88, 88, 96, 96, 101, 102, 113, 114, 123, 123, 161, 161, 171, 171, 183, 183, 184, 185, 197, 197, 204, 204, 209, 209, 215, 215, 262, 264, 267, 268, 290, 291, 324, 325, 349, 349, 354, 355, 377, 377, 377, 378, 417, 417, 419, 420, 480, 480, 486, 486, 590, 591, 595, 596, 735, 735, 736, 736], "q = (1/2, 1/2, 1/2)": [74, 74, 90, 91, 100, 101, 109, 109, 115, 115, 123, 123, 131, 131, 137, 137, 144, 145, 185, 185, 210, 210, 211, 212, 219, 219, 236, 236, 273, 273, 273, 273, 288, 289, 320, 321, 338, 339, 353, 353, 365, 366, 388, 388, 427, 428, 432, 432, 534, 535, 563, 564, 570, 571, 579, 579, 683, 684, 725, 727], "q = (1/2, 0, 1/2)": [79, 80, 83, 83, 98, 98, 103, 104, 116, 116, 133, 134, 134, 134, 158, 158, 167, 168, 178, 178, 188, 188, 197, 197, 218, 219, 228, 228, 264, 264, 268, 268, 285, 285, 334, 334, 341, 342, 352, 353, 357, 358, 381, 381, 427, 428, 438, 438, 477, 477, 544, 545, 574, 575, 586, 586, 718, 718, 739, 739], "q = (1/2, 1/2, 0)": [81, 82, 86, 86, 98, 98, 103, 103, 113, 113, 117, 117, 139, 139, 140, 141, 183, 183, 186, 187, 191, 192, 207, 207, 225, 225, 231, 231, 263, 264, 283, 284, 296, 296, 320, 320, 336, 336, 355, 355, 366, 366, 381, 381, 423, 423, 436, 436, 505, 505, 566, 566, 573, 573, 577, 578, 708, 709, 722, 722], "q = (0, 1/2, 0)": [85, 85, 86, 86, 96, 96, 104, 104, 110, 110, 128, 129, 135, 135, 172, 172, 173, 173, 183, 183, 187, 188, 202, 202, 215, 215, 238, 238, 258, 259, 271, 272, 298, 298, 320, 320, 330, 330, 372, 372, 376, 376, 382, 383, 398, 399, 428, 429, 485, 485, 542, 542, 574, 574, 594, 594, 716, 716, 737, 737]}, "dispersion_cm-1": {"(ζ, 0, 0)": {"ζ = 0": [0, 0, 0, 93, 95, 106, 111, 114, 118, 122, 128, 135, 138, 139, 141, 147, 151, 152, 158, 162, 174, 202, 213, 213, 220, 222, 226, 249, 257, 261, 272, 276, 282, 284, 314, 323, 339, 344, 348, 353, 371, 375, 393, 394, 400, 424, 426, 430, 528, 529, 536, 557, 561, 572, 575, 583, 688, 703, 725, 753], "ζ = 1/4*": [42, 57, 88, 88, 97, 101, 105, 109, 116, 121, 129, 133, 138, 141, 147, 156, 159, 160, 168, 175, 178, 187, 198, 215, 217, 218, 231, 241, 253, 263, 266, 270, 287, 293, 318, 332, 334, 343, 348, 350, 365, 367, 384, 388, 415, 430, 432, 433, 497, 500, 513, 536, 574, 576, 584, 588, 709, 718, 733, 749], "ζ = 1/2": [68, 80, 82, 88, 95, 99, 102, 109, 111, 117, 118, 123, 154, 154, 159, 162, 166, 180, 183, 188, 194, 194, 200, 206, 209, 211, 217, 220, 246, 248, 272, 276, 294, 298, 324, 333, 338, 340, 341, 355, 365, 368, 376, 379, 430, 433, 434, 436, 476, 479, 486, 486, 581, 586, 591, 598, 735, 737, 737, 739]}, "(0, ζ, 0)": {"ζ = 0": [0, 0, 0, 93, 95, 106, 111, 116, 118, 122, 129, 135, 138, 139, 142, 144, 151, 155, 157, 162, 174, 210, 213, 215, 215, 226, 227, 249, 252, 264, 275, 276, 277, 284, 314, 327, 341, 348, 351, 364, 373, 375, 380, 393, 396, 400, 426, 435, 528, 529, 536, 557, 572, 573, 579, 583, 688, 695, 725, 753], "ζ = 1/4*": [48, 49, 76, 95, 98, 101, 104, 112, 114, 124, 129, 133, 135, 140, 143, 147, 160, 165, 169, 175, 179, 200, 209, 213, 218, 223, 227, 250, 253, 265, 268, 279, 281, 293, 319, 324, 325, 343, 361, 369, 370, 383, 387, 388, 392, 397, 428, 433, 503, 505, 535, 552, 573, 577, 588, 589, 702, 705, 725, 751], "ζ = 1/2": [85, 85, 86, 86, 96, 96, 104, 104, 110, 110, 128, 129, 135, 135, 172, 172, 173, 173, 183, 183, 187, 188, 202, 202, 215, 215, 238, 238, 258, 259, 271, 272, 298, 298, 320, 320, 330, 330, 372, 372, 376, 376, 382, 383, 398, 399, 428, 429, 485, 485, 542, 542, 574, 574, 594, 594, 716, 716, 737, 737]}, "(0, 0, ζ)": {"ζ = 0": [0, 0, 0, 93, 95, 106, 111, 114, 118, 123, 128, 135, 138, 139, 141, 151, 152, 153, 155, 162, 174, 202, 213, 213, 222, 224, 226, 249, 260, 261, 272, 276, 278, 286, 314, 323, 339, 343, 348, 364, 367, 375, 393, 394, 400, 410, 426, 430, 528, 529, 536, 557, 561, 572, 579, 583, 688, 703, 725, 753], "ζ = 1/4*": [34, 36, 66, 86, 87, 107, 110, 115, 116, 126, 129, 133, 135, 143, 145, 151, 153, 159, 162, 167, 172, 198, 199, 217, 218, 224, 226, 243, 257, 257, 273, 276, 279, 284, 318, 323, 339, 341, 351, 362, 367, 373, 394, 398, 400, 413, 422, 427, 529, 530, 538, 558, 560, 567, 579, 580, 695, 705, 732, 752], "ζ = 1/2": [64, 64, 66, 66, 113, 113, 116, 116, 117, 117, 128, 128, 132, 132, 149, 149, 164, 164, 172, 172, 175, 176, 212, 212, 220, 220, 228, 228, 253, 253, 274, 274, 282, 282, 322, 322, 338, 339, 357, 357, 370, 370, 396, 396, 412, 412, 419, 419, 530, 531, 550, 550, 560, 560, 580, 580, 705, 705, 745, 745]}}, "density_of_states": {"bin_width_cm-1": 40, "percent_of_modes": [0, 3, 13, 10, 11, 9, 7, 4, 9, 7, 7, 0, 4, 3, 7, 0, 0, 3, 4]}, "mean_frequency_cm-1": 306, "mean_frequency_by_element_cm-1": {"Sr": 132, "In": 184, "Ru": 268, "O": 390}, "debye_temperature_of_the_mean_frequency_K": 587, "widest_gap_cm-1": 83, "branch_groups": [{"branches": 34, "range_cm-1": [0, 301], "kinetic_energy_percent": {"O": 38, "Sr": 35, "In": 17, "Ru": 11}}, {"branches": 14, "range_cm-1": [314, 439], "kinetic_energy_percent": {"O": 85, "Ru": 12}}, {"branches": 8, "range_cm-1": [476, 600], "kinetic_energy_percent": {"O": 95}}, {"branches": 4, "range_cm-1": [683, 753], "kinetic_energy_percent": {"O": 96}}], "zero_point_energy_meV_per_atom": 56.9, "vibrational_free_energy_meV_per_atom": {"50 K": 57, "100 K": 55, "200 K": 44, "298 K": 24, "600 K": -74, "1000 K": -260}, "vibrational_entropy_J_per_K_mol_atoms": {"50 K": 1.6, "100 K": 6.1, "200 K": 15.3, "298 K": 22.8, "600 K": 38.3, "1000 K": 50.6}, "isochoric_heat_capacity_J_per_K_mol_atoms": {"50 K": 3.7, "100 K": 9.7, "200 K": 16.9, "298 K": 20.3, "600 K": 23.5, "1000 K": 24.4}, "isochoric_specific_heat_at_298_K_J_per_g_K": 0.417, "mean_on_site_force_constant_N_per_m": {"Sr": 108, "In": 275, "Ru": 543, "O": 173}, "rms_displacement_along_one_axis_at_298_K_Å": {"Sr": 0.085, "In": 0.061, "Ru": 0.054, "O": 0.091}, "rms_displacement_along_one_axis_at_0_K_Å": {"Sr": 0.041, "In": 0.031, "Ru": 0.029, "O": 0.059}, "rms_displacement_by_axis_at_298_K_Å": {"Sr": {"a": 0.085, "b": 0.088, "c": 0.085}, "In": {"a": 0.061, "b": 0.06, "c": 0.063}, "Ru": {"a": 0.054, "b": 0.054, "c": 0.055}, "O": {"a": 0.088, "b": 0.093, "c": 0.09}}}, "ground_state": {"method": "r²SCAN", "program": "dft", "energy_above_hull_meV_per_atom": 0, "magnetic_order": "antiferromagnetic"}, "notes_on_the_results": {"notes": ["The optical frequencies at Γ are without the shift of the longitudinal modes, which takes none above the highest.", "The zone's boundary is listed only where a wave doubles the cell. The softest mode there has 43% of its kinetic energy on Sr, 23% on In, 18% on O and 16% on Ru.", "The forces are those of its calculated antiferromagnetic order at 0 K.", "The remaining notes are on the crystal's structure and ground state.", "Without a U, the gap in r²SCAN of a compound with moments on an open d shell can be several times too narrow.", "The ground state leaves out spin–orbit coupling, which is strong on Ru, and can change or remove the moments, and with them the order and any gap."]}, "run_times": {"this_property": ["r²SCAN single point, 289 runs (spin-polarised): from 27 s (40 atoms, 48 k-points) to 91 s (80 atoms, 24 k-points) on 16 vCPUs (AMD EPYC), summing to 4.8 h.", "PBEsol+U single point, 2 runs (40 atoms, spin-polarised): 14 s (16 k-points) and 45 s (90 k-points) on 16 vCPUs (AMD EPYC).", "PBEsol+U relaxation (40 atoms, 16 k-points, spin-polarised, 5 steps): 25 s on 16 vCPUs (AMD EPYC).", "PBEsol+U single point with band energies, 2 runs (40 atoms, 90 k-points, spin-polarised): 42 s (bands at 14 k-points) and 61 s (bands at 79 k-points) on 16 vCPUs (AMD EPYC).", "PBEsol+U DFPT permittivity and Born charges with their ground state (40 atoms, 48 k-points, further k-points of its own for the field's response, spin-polarised): 3.9 min on 16 vCPUs (AMD EPYC).", "phonopy, phonon spectrum and thermal properties from given force constants (20 atoms): 9 s on 4 vCPUs (AMD EPYC).", "phonopy, phonon density of states from given force constants (20 atoms): 5 s on 4 vCPUs (AMD EPYC).", "phonopy, phonon dispersion from given force constants (20 atoms): 2 s on 4 vCPUs (AMD EPYC).", "Together these used 78 vCPU-hours."]}}